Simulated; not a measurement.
{"formula": "CuMg2InS4", "space_group": "I-42m", "property": "vacancy", "of": {"defect": "S vacancy", "charge": 0}, "method": {"name": "r²SCAN supercell, relaxed in a fixed cell", "program": "dft", "known_error": "In 25 pure metals the vacancy's energy was 0.3 eV from the measured one on average and up to 1.1 eV off, and five vacancies other than O's in compounds with a gap were 0.2 to 1.1 eV too low; no alloy or metallic compound was checked, and of magnetic compounds only two oxides, whose O vacancies were 0.3 and 0.9 eV too high."}, "notes": ["It is in a supercell of 64 atoms that repeats every 11.2 Å.", "In the compound the chemical potential of S is at most its element's, and wherever it is lower, the vacancy costs less by as much.", "Only the neutral defect was calculated, though in a crystal with a gap a charged one may cost less.", "The remaining notes are on the crystal's structure and ground state.", "r²SCAN puts Cu's and Ag's filled d levels too high, so such a compound's gap is typically 0.6 to 1.1 eV too narrow, and can close."], "values": {"formation_energy_with_its_atom_put_in_its_element_eV": 3.16, "the_same_with_no_atom_moved_eV": 4.06, "element_as": "orthorhombic S₈ (space group Fddd)", "change_of_net_moment_muB": 0.0}, "structure": {"cell": {"a": 5.609, "c": 11.159}, "sites": [["Cu", "2a", 0, 0, 0], ["Mg", "4d", 0, 0.5, 0.25], ["In", "2b", 0, 0, 0.5], ["S", "8i", 0.2385, 0.2385, 0.1223]], "relaxed_in": "r²SCAN", "starting_structure": "a calculated one, made by putting other elements into a structure from the Materials Project or the Crystallography Open Database and relaxing it with the learned potential PET-OMat"}, "ground_state": {"method": "r²SCAN", "program": "dft", "energy_above_hull_meV_per_atom": 28, "magnetic_order": "none"}, "notes_on_the_results": {"notes": ["Relaxing moves the nearest atoms: 1 Cu by 0.58 Å outwards; 2 Mg by 0.07 Å inwards; 1 In by 0.62 Å inwards. The distances that shorten by 0.4 Å or more, to under 3.6 Å, are 2 In–Mg from 3.96 to 3.31 Å, 1 Cu–In from 3.97 to 3.54 Å and 2 Cu–Mg from 3.96 to 3.55 Å.", "The crystal's gap in r²SCAN is 1.53 eV, and the vacancy leaves no level deep in it, and no free electrons or holes. Its filled levels lie in the valence band or near it, so any electrons that it frees lie that low, which doesn't rule out a deep donor.", "A learned potential (PET-OMat) gave DFT its first guess, and found no other low minimum by pushing the atoms around this vacancy. From the undistorted crystal, DFT reached the same energy."]}, "run_times": {"this_property": ["The learned potential PET-OMat, relaxations of a supercell with a vacancy (63 atoms, 1 defect position): 31 s on 16 vCPUs (Intel Xeon).", "r²SCAN relaxation in a fixed cell, 3 runs (9 k-points): from 25 s (63 atoms, 6 steps) to 70 s (63 atoms, 7 steps) on 16 vCPUs, summing to 2.3 min.", "r²SCAN single point, 6 runs (63 atoms): from 14 s (9 k-points) to 65 s (9 k-points, spin-polarised) on 16 vCPUs, summing to 3.7 min.", "r²SCAN single point, 2 runs (8 atoms): 6 s (72 k-points) and 8 s (128 k-points) on 4 vCPUs (Intel Xeon).", "Together these used 1.8 vCPU-hours.", "Its runs, timed or not, include those on the perfect crystal, but not any shared ones behind its element's energy."]}}